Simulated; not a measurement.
{"formula": "Sc4PS3", "space_group": "I4/mmm", "property": "relaxed structure and formation energy", "method": {"name": "r²SCAN", "program": "dft", "known_error": "On compounds other than oxides and halides in our tests, it missed measured formation enthalpies by 0.06 eV per atom and volumes by 1.6% on average. Its competing phases and elements may have used any of our builds. Put on one zero, their energies agreed within 0.13 meV per atom in nine of ten, but about one magnetic run in fifty ended in another state."}, "notes": ["A learned potential took the relaxation's first steps, and DFT finished it. No distortion of lower symmetry was looked for, except any that an order of spins or orbitals brings, so the crystal may be unstable against one.", "The hull is built from a list of measured and predicted phases of these elements, in the same method. Most of those were relaxed by a learned potential and then loosely by DFT, which in a few left the potential's cell as it was.", "In our tests the cohesive energies of 22 transition metals missed by 0.4 eV per atom on average, and a compound carries its elements' errors in proportion.", "The states at the Fermi level are averaged over about 0.1 eV.", "A label such as Sc1 counts that element's sites, in the structure's order.", "The formation energy is relative to hcp Sc (ferromagnetic in r²SCAN, unlike the real metal; the moments lower that metal by about 40 meV per Sc atom), black P (measured enthalpies usually start from red P or else from white P, which lies higher) and orthorhombic S₈."], "caution": "Some of these results are doubtful; see the notes after them.", "values": {"formation_energy_eV_per_atom": -2.05, "energy_above_hull_meV_per_atom": 0, "cohesive_energy_eV_per_atom": 5.59, "band_gap_eV": 0.0, "states_at_fermi_level_per_eV_per_atom": 0.4, "unenhanced_sommerfeld_coefficient_mJ_per_K2_per_mol_of_atoms": 0.94, "density_g_per_cm3": 3.54, "volume_Å3_per_atom": 17.97, "magnetic_order": "none", "dimensions_of_bonding": 3, "is_polar": false, "nearest_neighbours_Å": {"Sc–P": 2.54, "Sc–S": 2.62}, "neighbours": {"Sc1": "2 P at 2.62 Å, 4 S at 2.62 Å and 12 Sc (4 at 3.65, 4 at 3.70 and 4 at 3.77 Å) [ScP₂S₄ octahedron]", "Sc2": "1 P at 2.54 Å, 5 S (4 at 2.62 and 1 at 2.71 Å) and 12 Sc (4 at 3.65, 4 at 3.70 and 4 at 3.77 Å) [ScPS₅ octahedron]", "P": "6 Sc (2 at 2.54 and 4 at 2.62 Å)", "S1": "6 Sc (4 at 2.62 and 2 at 2.71 Å)", "S2": "6 Sc at 2.62 Å"}, "lowest_mixture_of_other_formulas": [{"formula": "Sc3PS2", "space_group": "Immm", "share_of_atoms": 0.75, "formation_energy_eV_per_atom": -2.025, "structure_is_from": "Alexandria"}, {"formula": "ScS", "space_group": "P6_3/mmc", "share_of_atoms": 0.25, "formation_energy_eV_per_atom": -2.123, "structure_is_by_analogy": true}], "energy_above_that_mixture_meV_per_atom": 0}, "structure": {"cell": {"a": 5.234, "c": 10.498}, "sites": [["Sc", "4c", 0, 0.5, 0], ["Sc", "4e", 0, 0, 0.2419], ["P", "2a", 0, 0, 0], ["S", "2b", 0, 0, 0.5], ["S", "4d", 0, 0.5, 0.25]], "relaxed_in": "r²SCAN", "before_relaxation": {"source": "a calculated one from the Alexandria database", "space_group": "I4/mmm", "cell": {"a": 5.234, "c": 10.525}, "sites": [["Sc", "4c", 0, 0.5, 0], ["Sc", "4e", 0, 0, 0.2422], ["P", "2a", 0, 0, 0], ["S", "2b", 0, 0, 0.5], ["S", "4d", 0, 0.5, 0.25]]}}, "notes_on_the_results": {"notes": ["Through its 2 P and 4 S, Sc1 shares edges with 12 Sc, and corners with 6 Sc (Sc–S/P–Sc 180°). Through its 1 P and 5 S, Sc2 shares edges with 12 Sc, and corners with 6 Sc (Sc–P/S–Sc 176 to 180°).", "Another structure of this formula, one from Alexandria in space group Cmmm, lies 2 meV per atom above the crystal, which counts as a tie, and has nearly the same volume.", "No lower state came from starting with parallel spins."]}, "run_times": {"relaxation_and_ground_state": ["The learned potential PET-MAD, first guess at the structure, which DFT may not use (8 atoms): 11 s on 4 vCPUs (AMD EPYC).", "r²SCAN single point, 5 runs (8 atoms): from 8 s (245 k-points, light settings) to 14 s (600 k-points) on 4 vCPUs (AMD EPYC), summing to 56 s.", "r²SCAN relaxation (8 atoms, 245 k-points, 4 steps): 13 s on 4 vCPUs (AMD EPYC).", "r²SCAN single point with band energies (8 atoms, 400 k-points, bands at 153 k-points): 24 s on 4 vCPUs (AMD EPYC).", "Together these used 6.9 vCPU-minutes."]}}